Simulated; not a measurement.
{"formula": "Y6Al2N", "space_group": "Fm-3m", "property": "orbital make-up of the electronic states", "method": {"name": "r²SCAN, with Löwdin's projections of the states", "program": "our DFT code", "known_error": "In our tests on 61 crystals, our DFT code and VASP agreed within 0.05 eV on a centre and 1 point on a share nine times in ten, but another choice of orbitals often changes a share by 10 to 60% of itself, and typically moves a centre by 0.1 eV, or by 0.3 for an early metal's d and 0.7 for a metal's p."}, "notes": ["Our DFT code projects the states on free atoms' orbitals, made orthogonal by Löwdin's method, and our own script averages over energy, so counts and shares are approximate.", "A shell's centre is the mean energy of the middle 80% of its filled states, over all its element's atoms, and its marks are the means around their 10% and 90% points. Its count includes its share of the bonds, so a formally empty shell has one too.", "What a shell has below the lowest energy that is counted, as in the 2s bands of N, O and F, is left out, so its count can be short.", "Energies are from the Fermi level, and states are counted down to −12 eV. A shell may have gaps between its marks, so its centre is a mean and needn't be a level. Weight in a distant band can pull a mark far out, and the centre too.", "Densities of states are of both spins, and are converged to about 5%, except beside narrow peaks and in dips. Those at the Fermi level are averaged over about 0.1 eV, so beside a steep edge they take in its tail.", "The rest of the states lies in shells that aren't named, such as most elements' outer s, or in no orbital, as between the atoms. Most metals' empty p shells aren't projected on, so their neighbours' counts and shares take in part of that weight.", "The d shell of Y is wide enough to take in part of the neighbours' states, so its weight in the filled states and at the Fermi level can be too high."], "values": {"filled_shells": {"Y 4d": {"electrons_per_atom": 2.0, "centre_eV": -1.74, "lower_mark_eV": -4.7, "upper_mark_eV": -0.2}, "Al 3p": {"electrons_per_atom": 2.5, "centre_eV": -1.73, "lower_mark_eV": -3.0, "upper_mark_eV": -1.1}, "N 2p": {"electrons_per_atom": 4.1, "centre_eV": -4.4, "lower_mark_eV": -4.7, "upper_mark_eV": -3.1}}, "states_at_the_fermi_level_per_eV_per_atom": 0.84, "mean_states_per_eV_per_atom_in_ranges_from_the_fermi_level": {"−1.5 to 0 eV": 0.74, "−0.3 to 0 eV": 0.73, "0 to 0.3 eV": 0.77, "0 to 1.5 eV": 0.93}, "shares_at_the_fermi_level_percent": {"Y 4d": 87, "Al 3p": 4, "N 2p": 2, "the rest": 8}, "states_at_the_fermi_level_per_eV_per_atom_of_its_element": {"Y 4d": 1.09, "Al 3p": 0.14, "N 2p": 0.15}}, "structure": {"cell": {"a": 9.609}, "sites": [["Y", "24e", 0.2449, 0, 0], ["Al", "8c", 0.25, 0.25, 0.25], ["N", "4a", 0, 0, 0]], "relaxed_in": "r²SCAN", "starting_structure": "a calculated one from the Alexandria database"}, "ground_state": {"method": "r²SCAN", "program": "our DFT code", "energy_above_hull_meV_per_atom": 76, "magnetic_order": "none"}, "notes_on_the_results": {"notes": ["Within 1.5 eV of the Fermi level the density of states, per eV and atom and averaged over about 0.1 eV, is highest (1.83) at −1.15 eV. It stays above half of that from −1.33 to −0.93 eV. Within 1.5 eV of the Fermi level it is lowest (0.20) at −0.65 eV."]}, "run_times": {"this_property": ["Our DFT code, r²SCAN single point with density of states (9 atoms, 7×7×7 k-mesh, 12×12×12 k-mesh for the density of states): 29 s on 4 vCPUs (AMD EPYC)."]}}